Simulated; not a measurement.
{"formula": "LaCoCuP2", "space_group": "I-4m2", "property": "relaxed structure and formation energy", "method": {"name": "r²SCAN", "program": "dft", "known_error": "On magnetic metals in our tests, it missed measured formation enthalpies by 0.08 eV per atom and volumes by 2% on average. Its competing phases and elements may have used any of our builds. Put on one zero, their energies agreed within 0.13 meV per atom in nine of ten, but about one magnetic run in fifty ended in another state."}, "notes": ["A learned potential took the relaxation's first steps, and DFT finished it. No distortion of lower symmetry was looked for, except any that an order of spins or orbitals brings, so the crystal may be unstable against one.", "The hull is built from a list of measured and predicted phases of these elements, in the same method. Most of those were relaxed by a learned potential and then loosely by DFT, which in a few left the potential's cell as it was.", "In our tests the cohesive energies of 22 transition metals missed by 0.4 eV per atom on average, and a compound carries its elements' errors in proportion.", "The states at the Fermi level are averaged over about 0.1 eV.", "Our list of phases has no other structure of this formula, so none was compared.", "r²SCAN puts the magnetic metals Cr, Fe and Co too low in energy beside many of their compounds, so one that has been made can seem unstable, most of all where that element is among its competing phases. In our tests, the formation energies of CoSb, Co₂P, Zr₂Co, HfCo₂, FeGe, FeSi and Cr₃Si lay about 0.1 to 0.2 eV per atom above measured ones, but those of Pt's alloys with Cr or Fe (CrPt₃, FePt, FePt₃ and Fe₃Pt) lay about as far below.", "r²SCAN can give a metal moments that are too large, or that the real one lacks, and can choose the wrong order."], "structure": {"cell": {"a": 3.836, "c": 11.376}, "sites": [["La", "2a", 0, 0, 0], ["Co", "2c", 0, 0.5, 0.25], ["Cu", "2d", 0, 0.5, 0.75], ["P", "4e", 0, 0, 0.363]], "relaxed_in": "r²SCAN", "before_relaxation": {"source": "a calculated one from the Alexandria database", "space_group": "I-4m2", "cell": {"a": 3.927, "c": 10.553}, "sites": [["La", "2a", 0, 0, 0], ["Co", "2c", 0, 0.5, 0.25], ["Cu", "2d", 0, 0.5, 0.75], ["P", "4e", 0, 0, 0.3628]]}}, "values": {"formation_energy_eV_per_atom": -0.857, "energy_above_hull_meV_per_atom": 75, "cohesive_energy_eV_per_atom": 4.72, "band_gap_eV": 0.0, "states_at_fermi_level_per_eV_per_atom": 0.34, "unenhanced_sommerfeld_coefficient_mJ_per_K2_per_mol_of_atoms": 0.8, "density_g_per_cm3": 6.42, "volume_Å3_per_atom": 16.74, "magnetic_order": "antiferromagnetic", "kind_of_order_is_decided_in_this_method": true, "net_moment_μB_per_formula_unit": 0.0, "dimensions_of_bonding": 3, "is_polar": false, "nearest_neighbours_Å": {"Co–P": 2.31, "Cu–P": 2.31, "La–P": 3.13}, "neighbours": {"La": "8 P at 3.13 Å, 4 Co at 3.43 Å, 4 Cu at 3.43 Å and 4 La at 3.84 Å [LaP₈ cube]", "Co": "4 P at 2.31 Å, 4 Cu at 2.71 Å and 4 La at 3.43 Å [CoP₄ tetrahedron]", "Cu": "4 P at 2.31 Å, 4 Co at 2.71 Å and 4 La at 3.43 Å [CuP₄ tetrahedron]", "P": "2 Co at 2.31 Å, 2 Cu at 2.31 Å and 4 La at 3.13 Å"}, "shortest_distances_of_other_pairs_Å": {"Co–Co": 3.84, "Cu–Cu": 3.84}, "lowest_mixture_of_other_formulas": [{"formula": "CoP", "space_group": "Pnma", "share_of_atoms": 0.4, "formation_energy_eV_per_atom": -0.505, "structure_is_from": "the Materials Project"}, {"formula": "LaP", "space_group": "Fm-3m", "share_of_atoms": 0.4, "formation_energy_eV_per_atom": -1.823, "structure_is_from": "the Materials Project"}, {"formula": "Cu", "share_of_atoms": 0.2}], "energy_above_that_mixture_meV_per_atom": 75}, "notes_on_the_results": {"notes": ["Through its 8 P, La shares faces with 4 La, edges with 4 La, 4 Co and 4 Cu, and corners with 8 Co and 8 Cu. Through its 4 P, Co shares edges with 4 La and 4 Cu, and corners with 8 La and 4 Co (Co–P–Co 112°). Through its 4 P, Cu shares edges with 4 La and 4 Co, and corners with 8 La and 4 Cu (Cu–P–Cu 112°).", "The formation energy is relative to double hcp La, ferromagnetic fcc Co (lower in r²SCAN than its usual form), fcc Cu and black P (measured enthalpies usually start from red P or else from white P, which lies higher)."]}, "run_times": {"relaxation_and_ground_state": ["The learned potential PET-OMat, first guess at the structure, which DFT may not use (5 atoms): 8 s on 4 vCPUs (AMD EPYC).", "r²SCAN single point, 13 runs: from 14 s (5 atoms, 576 k-points, spin-polarised, light settings) to 87 s (5 atoms, 972 k-points, spin-polarised) on 4 vCPUs (Intel Xeon), summing to 8.0 min.", "r²SCAN single point, 4 runs (10 atoms, spin-polarised): from 11 s (288 k-points, light settings) to 19 s (588 k-points) on 16 vCPUs, summing to 64 s.", "r²SCAN relaxation, 3 runs (5 atoms, 512 k-points): from 14 s (6 steps) to 1.7 min (spin-polarised, 10 steps) on 4 vCPUs (Intel Xeon), summing to 2.7 min.", "r²SCAN relaxation, 2 runs (10 atoms, spin-polarised): 10 s (256 k-points, 4 steps) and 21 s (225 k-points, 5 steps) on 16 vCPUs (AMD EPYC).", "r²SCAN single point with band energies (10 atoms, 588 k-points, bands at 126 k-points, spin-polarised): 23 s on 16 vCPUs (Intel Xeon).", "Together these used 75 vCPU-minutes."]}}